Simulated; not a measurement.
{"step": "Al(CH3)* + H* → Al* + CH4*", "face": "RuAl(110)", "about": "Part of a network of reactions for the thermal atomic layer deposition of RuAl on itself. The slab was cut from the crystal at rev-vdW-DF2's lattice (a = 2.993 Å), and is 6.3 Å thick, with its lowest 50% of atoms held and Al and Ru outermost. In rev-vdW-DF2 its surface energy is 42% above that of the lowest face that was tried, (100), at chemical potentials midway between those of the film's equilibria with its two neighbouring solids. In rev-vdW-DF2's tests of this slab with Cl, CO and an adatom, a finer k-mesh than the energies' moved an energy of adsorption by up to 0.007 eV (0.4%), a wider cell (where the site was the same) by 0.01 eV (0.6%), and more held layers by 0.05 eV (2.7%), where the percentages are of those energies' mean size. The clean slab has no moment in rev-vdW-DF2, but r²SCAN+rVV10 has a magnetic state that is 1 meV an atom lower, which isn't used.", "method": "Plane-wave PAW DFT in our DFT code. rev-vdW-DF2 made the structures and vibrations, from starts that learned potentials proposed, and r²SCAN+rVV10, optB88-vdW and RPBE are single points on those structures. optB88-vdW is close kin to rev-vdW-DF2, so their agreement shows little, and RPBE has no dispersion, so it binds large fragments too weakly. A star marks what is adsorbed. Each fragment is alone in its cell on a clean face, where a film that grows is crowded and rough. Energies are electronic, with no zero-point energy unless they say so. The slab is Al32Ru32, with its lowest 32 atoms held, in a cell of 1.01 nm² by 25 Å, with a dipole correction. Its k-mesh is 2×2 shifted for structures and 3×3 for energies, which are extrapolated from a Gaussian smearing of 0.2 eV. Each energy had a search for lower electronic states. rev-vdW-DF2's also tested for a magnet, and the other methods have spin only where it found one. Wavenumbers are with the slab held still, so by the reduced mass the stretch of a bond to one of its atoms is too low, by up to about half where that atom is much the lighter. Reactants and products are each at their lowest found, and apart, from runs that aren't among those timed here. Atoms count as bonded within 1.22 times the sum of their covalent radii plus 0.1 Å, and hollows of different stacking aren't told apart.", "search": "The learned potential PET-MAD began 18 scans and 40 guesses with the bonds half made, and refined the lowest, which it also tried at 24 other places. Another learned potential climbed from 32 copies of the lowest tops. DFT tried 3 of the lowest paths, and a lower one may exist. Moves between sites and conformers are taken to be faster than the step. One calculator jumped between all these structures, which is the likely cause of any warning on its trajectory's energy.", "known_errors": ["Against 15 barriers of small molecules on Ru, Rh, Ir and NiAl, derived from measurements (three are those of functionals that match molecular beams, one of them RPBE), the mean absolute error was 0.41 eV (46% of the mean size) in rev-vdW-DF2, 0.50 (55%) in r²SCAN+rVV10, 0.35 (39%) in optB88-vdW and 0.16 (18%) in RPBE. On average rev-vdW-DF2 put the 7 from the gas 0.56 eV (77%) too low, the 5 splittings on the surface 0.29 eV (31%) too low and the 3 recombinations 0.28 eV (22%) too high. In rev-vdW-DF2, 29 differences between them of over 0.2 eV (0.87 on average) were 58% off, and 86% had the right sign. So rev-vdW-DF2 missed our pass mark (0.2 eV and 25%, with differences under 50% off and 85% right in sign). RPBE met it. Trends between faces are barely tested. No measured case had a halogen, a precursor or a large ligand, or was on Mo or a silicide.", "In all 26 whole reactions that were checked against tabulated enthalpies (of metal halides, carbonyls and RuO₄), all four methods put the way from the gaseous precursor to the film too far uphill, by a mean 1.6 to 1.9 eV a molecule (47% to 57% of the mean size). Their spread doesn't show this error, and how it's shared among the steps is unknown.", "A random 162 steps were searched again on PET-MAD alone, about three times as hard and from another seed. In rev-vdW-DF2 its top was over 0.1 eV lower (about 14% of a typical barrier) in 24, and that much higher in 11. Only 10 of the lower ones were converged saddles that lead to the products, and those were at most 0.5 eV lower.", "As a test of the program alone, VASP made r²SCAN+rVV10 single points on the same structures for 1099 steps of smaller fragments without spin. Its barriers differed from our DFT code's by a mean 0.004 eV (0.6% of their mean size), and by at most 0.03."], "outcome": "The top is a saddle that was converged on DFT's forces, with a negative curvature along its mode. DFT relaxations from its two sides gave the structures before and after it. Those could stop at 0.05 eV/Å, so either may be a shelf and no true minimum.", "top_above_the_reactants_eV": {"rev-vdW-DF2": 1.7, "r²SCAN+rVV10": 1.89, "optB88-vdW": 1.75, "RPBE": 1.94, "range": "0.24 eV, 13% of their mean size (0.19 eV without RPBE)"}, "reaction_energy_eV": {"rev-vdW-DF2": 0.52, "r²SCAN+rVV10": 0.7, "optB88-vdW": 0.47, "RPBE": 0.62, "range": "0.23 eV, 40% of their mean size (0.23 eV without RPBE)", "signs": "agree"}, "rates": {"about": "By transition-state theory, at kT/h over the highest in free energy of the top and the two sides, with no tunnelling, diffusion or count of equivalent paths. Where two fragments meet, a constant is per site, and is to be multiplied by both coverages. The adsorbate's atoms vibrate harmonically on a rigid slab, with imaginary modes and those under 50 cm⁻¹ raised to that, which understates the entropy of what is loosely bound.", "°C": [200, 300, 400], "forward": {"rev-vdW-DF2_zero_point_change_to_the_top_eV": -0.04, "rev-vdW-DF2_prefactor_over_the_top_at_300_°C_per_s": "3.1e+12", "log10_rate_constant_per_s": {"rev-vdW-DF2": [-5.3, -2.1, 0.1], "r²SCAN+rVV10": [-7.3, -3.8, -1.4], "optB88-vdW": [-5.8, -2.6, -0.3], "RPBE": [-7.9, -4.3, -1.7], "range": [2.6, 2.2, 1.8], "range_without_RPBE": [2.0, 1.7, 1.5]}}, "backward": {"rev-vdW-DF2_zero_point_change_to_the_top_eV": -0.13, "rev-vdW-DF2_prefactor_over_the_top_at_300_°C_per_s": "2.4e+11", "log10_rate_constant_per_s": {"rev-vdW-DF2": [0.2, 2.2, 3.6], "r²SCAN+rVV10": [0.1, 2.0, 3.4], "optB88-vdW": [-0.8, 1.3, 2.8], "RPBE": [-1.2, 1.0, 2.5], "range": [1.4, 1.2, 1.1], "range_without_RPBE": [1.0, 0.9, 0.8]}}}, "in_rev-vdW-DF2": {"apart": {"Al(CH3)*": "Al to 2 Al and 2 Ru", "H*": "H to 2 Ru", "Al*": "Al to 2 Al and 2 Ru", "CH4*": "no bond to the slab"}, "along_the_path": {"before": {"eV_against_the_top_on_the_structures_mesh": -1.8, "parting_Al1–C2_Å": 1.96, "forming_C2–H6_Å": 4.09, "bonded": "Al to 2 Al and 2 Ru; H to 2 Ru"}, "top": {"eV_against_the_top_on_the_structures_mesh": 0.0, "parting_Al1–C2_Å": 2.71, "forming_C2–H6_Å": 1.5, "bonded": "Al to 2 Al and 2 Ru; C to 1 Ru; H to 2 Ru"}, "after": {"eV_against_the_top_on_the_structures_mesh": -1.16, "parting_Al1–C2_Å": 4.93, "forming_C2–H6_Å": 1.12, "bonded": "Al to 2 Al and 2 Ru"}}, "at_the_top": {"bonds_to_the_slab_Å": {"Al1–Ru(s)": [2.33, 2.52], "Al1–Al(s)": [2.89, 2.89], "C2–Ru(s)": [2.44], "H6–Ru(s)": [1.71, 2.0]}, "own_bonds_Å": {"C2–H3": 1.11, "C2–H4": 1.1, "C2–H5": 1.1}, "bader_charge_e": 0.75, "bader_charges_e": {"Al1": 0.98, "C2": -0.25, "H3": 0.04, "H4": 0.01, "H5": 0.01, "H6": -0.04}, "work_function_eV": {"clean": 4.91, "with_it": 4.39}, "d_band_centre_of_the_bonded_atoms_when_clean_eV": -0.83, "largest_move_of_a_slab_atom_Å": 0.32, "wavenumbers_cm-1": "883i 68 121 152 161 196 277 301 336 748 773 1163 1352 1424 1665 2894 2964 3040", "structure_Å": "Al1 0.00 0.00 1.93; C2 -1.52 -2.14 2.60; H3 -2.14 -3.00 2.90; H4 -0.52 -2.32 3.03; H5 -2.02 -1.26 3.03; H6 -1.92 -2.68 1.26; Al(s) -1.90 0.95 -0.03; Al(s) 1.53 -1.47 -0.03; Ru(s) -1.10 -1.55 0.27; Ru(s) 0.73 1.03 -0.03; Ru(s) -2.78 -3.93 -0.04"}}, "run_times": ["a search for a fragment's poses with the learned potential PET-MAD (69 atoms): 109 s on 16 vCPUs (AMD EPYC).", "a search for a step's saddles with the learned potential PET-MAD (70 atoms): 1,276 s on 16 vCPUs (Intel Xeon).", "rev-vdW-DF2 search for a saddle and its ends in our DFT code, with the learned potential PET-MAD choosing the steps (70 atoms): 977 s on 16 vCPUs (Intel Xeon).", "rev-vdW-DF2 relaxation of a slab in our DFT code (64 atoms): 22 s on 16 vCPUs (AMD EPYC).", "rev-vdW-DF2 single point on a slab in our DFT code, with a search for lower electronic states, 3 runs (64 to 70 atoms): 15 to 615 s each on 16 vCPUs (AMD EPYC, Intel Xeon).", "r²SCAN+rVV10 single point on a slab in our DFT code, with a search for lower electronic states, 2 runs (64 to 70 atoms): 76 to 202 s each on 16 vCPUs (AMD EPYC, Intel Xeon).", "optB88-vdW single point on a slab in our DFT code, with a search for lower electronic states, 2 runs (64 to 70 atoms): 29 to 36 s each on 16 vCPUs (AMD EPYC).", "RPBE single point on a slab in our DFT code, with a search for lower electronic states, 2 runs (64 to 70 atoms): 24 to 32 s each on 16 vCPUs (AMD EPYC, Intel Xeon).", "searches for saddles and their ends with a learned potential, and not DFT (70 atoms): 30 s on one shared H100.", "rev-vdW-DF2 force constants of an adsorbate by finite differences in our DFT code (70 atoms): 705 s on 16 vCPUs (Intel Xeon)."]}